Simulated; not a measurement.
{"formula": "C14H28Al4B2Br14N4", "space_group": "P-1", "property": "effective masses", "method": {"name": "r²SCAN+rVV10 without spin–orbit coupling or phonons, as the bare bands' conductivity masses, averaged over each edge's carriers at 300 K", "program": "The DFT code and BoltzTraP2 26.3.1"}, "notes": ["A carrier's mass is the harmonic mean over directions.", "The distance to the next band is the least at one k-point, among the states within 0.1 eV of the edge.", "A density-of-states mass gives the effective density of states at 300 K, and can lie under the conductivity mass where a band isn't parabolic.", "Values are capped at 50 mₑ. A heavier mass is only rough, and the interpolation's noise can make it far too light.", "Coordinates of k are in the reciprocal axes of the conventional cell.", "The remaining notes are on the crystal's structure and ground state.", "In a crystal of molecules, the gap in r²SCAN+rVV10 was typically 35 to 45% narrower than by G₀W₀ in our tests."], "values": {"electron_mass_mₑ": "over 50", "electron_masses_by_direction_mₑ": {"at 6° from the normal to the ab plane": 37, "at 7° from b": "over 50", "at 7° from the normal to the bc plane": "over 50"}, "electron_density_of_states_mass_mₑ": 10, "effective_density_of_conduction_states_at_300_K_per_cm3": 8e+20, "conduction_bottom_at": "zone-boundary point k = (0.5, 0, −0.5)", "distance_to_the_next_conduction_band_eV": 1.47, "hole_mass_mₑ": 17, "hole_masses_by_direction_mₑ": {"at 17° from c": 12, "at 20° from [1−10]": 17, "at 14° from [110]": 25}, "hole_density_of_states_mass_mₑ": 7.3, "effective_density_of_valence_states_at_300_K_per_cm3": 4.9e+20, "valence_top_at": "zone-boundary point k = (0, 0, 0.5)", "distance_to_the_next_valence_band_eV": 0.24}, "structure": {"cell": {"a": 9.431, "b": 9.327, "c": 11.432, "alpha": 97.22, "beta": 92.41, "gamma": 93.23}, "sites": [["N", "2i", 0.0004, 0.3667, 0.2156], ["N", "2i", 0.152, 0.2916, 0.3373], ["H", "2i", 0.06, 0.2977, 0.9719], ["H", "2i", 0.0663, 0.4032, 0.6127], ["H", "2i", 0.0721, 0.8294, 0.9928], ["H", "2i", 0.0816, 0.4361, 0.8131], ["H", "2i", 0.0919, 0.5583, 0.5034], ["H", "2i", 0.1066, 0.1239, 0.9955], ["H", "2i", 0.1208, 0.5822, 0.9279], ["H", "2i", 0.1734, 0.2029, 0.4962], ["H", "2i", 0.2117, 0.5766, 0.7956], ["H", "2i", 0.2549, 0.0166, 0.2682], ["H", "2i", 0.2591, 0.0471, 0.1191], ["H", "2i", 0.2648, 0.3756, 0.4952], ["H", "2i", 0.3313, 0.2204, 0.4178], ["H", "2i", 0.3795, 0.1469, 0.2244], ["Al", "2i", 0.2626, 0.9811, 0.7092], ["Al", "2i", 0.4777, 0.6506, 0.2055], ["B", "2i", 0.0058, 0.4976, 0.5765], ["C", "2i", 0.0387, 0.2104, 0.0253], ["C", "2i", 0.0502, 0.3869, 0.3297], ["C", "2i", 0.0694, 0.2593, 0.1522], ["C", "2i", 0.1103, 0.5516, 0.833], ["C", "2i", 0.1664, 0.212, 0.2296], ["C", "2i", 0.2348, 0.2715, 0.4436], ["C", "2i", 0.2704, 0.0997, 0.2099], ["Br", "2i", 0.0635, 0.1089, 0.7148], ["Br", "2i", 0.2388, 0.6647, 0.1716], ["Br", "2i", 0.2487, 0.8093, 0.5464], ["Br", "2i", 0.3304, 0.8966, 0.8796], ["Br", "2i", 0.3833, 0.3261, 0.9492], ["Br", "2i", 0.4619, 0.1305, 0.6531], ["Br", "2i", 0.4744, 0.532, 0.6862]], "relaxed_in": "r²SCAN+rVV10", "starting_structure": "a measured one from the Crystallography Open Database"}, "ground_state": {"method": "r²SCAN+rVV10", "program": "dft", "energy_above_hull_meV_per_atom": 139, "magnetic_order": "none"}, "notes_on_the_results": {"notes": ["Electrons, whose edge lies at the zone-boundary point k = (0.5, 0, −0.5): 36.6 mₑ at 6° from the normal to the ab plane, 82 at 7° from b and 120 at 7° from the normal to the bc plane, with a harmonic mean of 63. Their density-of-states mass, with all bands and valleys, is 10.1 mₑ. At the edge's own wavevector, the next band lies 1.72 eV higher. Among the states within 0.1 eV of the edge, that vertical distance falls to about 1.47 eV."], "on_the_method": {"known_error": "We have no test on crystals of molecules or on bands as narrow as its electrons' and holes', whose masses depend strongly on the functional, and whose real carriers often hop as small polarons."}}, "run_times": {"this_property": ["r²SCAN+rVV10 single point with band energies, 4 runs (66 atoms, 12 k-points): from 29 s (bands at 31 k-points) to 2.8 min (bands at 320 k-points) on 16 vCPUs (Intel Xeon), summing to 7.1 min.", "BoltzTraP2, band interpolation and Boltzmann transport (66 atoms, 3 bands, 96 irreducible k-points): 2 s on 4 vCPUs (Intel Xeon).", "Together these used 1.9 vCPU-hours."]}}